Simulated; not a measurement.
{"formula": "PbPuV2O8", "space_group": "C2/m", "property": "relaxed structure and formation energy", "method": {"name": "r²SCAN", "program": "dft", "known_error": "On compounds of Pa to Cm in our tests, with or without rVV10, it missed over 50 measured formation enthalpies by 0.07 to 0.08 eV per atom and 147 volumes by 2.2% on average."}, "notes": ["A learned potential took the relaxation's first steps, and DFT finished it. No distortion of lower symmetry was looked for, except any that an order of spins or orbitals brings, so the crystal may be unstable against one.", "The values with spin–orbit coupling rest on a further run, with no atom moved and the spins started along c. All the others leave it out. With Pa to Cm we haven't tested the coupling's effect on the formation energy against measurement, and it can differ much between functionals and between programs.", "The hull is built from a list of measured and predicted phases of these elements, in the same method. Most of those were relaxed by a learned potential and then loosely by DFT, which in a few left the potential's cell as it was.", "In our tests the cohesive energies of 22 transition metals missed by 0.4 eV per atom on average, and a compound carries its elements' errors in proportion.", "In our tests the cohesive energies of Th to Cm missed by up to 1 eV per atom.", "Without spin–orbit coupling, which lowers free atoms of Tl, Pb, Bi and Po, the cohesive energy is too high.", "The density takes Pu's mass number as 244.", "A label such as O1 counts that element's sites, in the structure's order.", "Through its 6 O, Pb shares edges with 2 Pu, and corners with 6 V. Through its 6 O, Pu shares edges with 2 Pb, and corners with 6 V. Through its 4 O, V shares corners with 3 Pb and 3 Pu.", "A partly filled 5f shell has several states in r²SCAN, and a calculation can end in one that is up to 0.1 eV per atom above the lowest, with another gap and another ranking of the magnetic orders.", "The moments on plutonium are the spins alone, without the orbital moment, which opposes the spin and is usually as large or larger. The real moments on plutonium, and their order, may be quite different, or they may vanish.", "Plutonium has no stable isotope, so this crystal is radioactive.", "r²SCAN can choose the wrong magnetic order, or give one to a crystal that really has none."], "caution": "Some of these results are doubtful; see the notes after them.", "values": {"formation_energy_eV_per_atom": -2.597, "energy_above_hull_meV_per_atom": 27, "cohesive_energy_eV_per_atom": 5.77, "band_gap_eV": 1.16, "gap_is_direct": false, "least_direct_gap_eV": 1.19, "density_g_per_cm3": 5.77, "volume_Å3_per_atom": 16.33, "magnetic_order": "ferromagnetic", "kind_of_order_is_decided_in_this_method": false, "net_moment_μB_per_formula_unit": 4.0, "formation_energy_with_spin_orbit_eV_per_atom": -2.581, "band_gap_with_spin_orbit_eV": 1.18, "dimensions_of_bonding": 3, "is_polar": false, "nearest_neighbours_Å": {"V–O": 1.65, "Pu–O": 2.2, "Pb–O": 2.53}, "neighbours": {"Pb": "6 O (2 at 2.53 and 4 at 2.58 Å) [PbO₆ octahedron, angles 69 to 111°]", "Pu": "6 O (2 at 2.20 and 4 at 2.25 Å) [PuO₆ octahedron, angles 81 to 99°]", "V": "4 O (1 at 1.65, 1 at 1.70 and 2 at 1.75 Å) [VO₄ tetrahedron, angles 107 to 113°]", "O1": "1 V at 1.70 Å and 1 Pu at 2.20 Å", "O2": "1 V at 1.65 Å and 1 Pb at 2.53 Å (V–O–Pb 130°)", "O3": "1 V at 1.75 Å, 1 Pu at 2.25 Å and 1 Pb at 2.58 Å"}, "shortest_distances_of_other_pairs_Å": {"Pu–V": 3.63, "Pb–V": 3.72, "Pb–Pu": 3.82}, "lowest_mixture_of_other_formulas": [{"formula": "Pb2V2O7", "space_group": "P2_1/c", "share_of_atoms": 0.458, "formation_energy_eV_per_atom": -2.194, "structure_is_from": "the Materials Project"}, {"formula": "V2O5", "space_group": "P4/n", "share_of_atoms": 0.292, "formation_energy_eV_per_atom": -2.478, "structure_is_from": "our own calculations"}, {"formula": "PuO2", "space_group": "Fm-3m", "share_of_atoms": 0.25, "formation_energy_eV_per_atom": -3.581, "structure_is_from": "the Materials Project"}], "energy_above_that_mixture_meV_per_atom": 27}, "structure": {"cell": {"a": 8.769, "b": 5.844, "c": 7.648, "beta": 89.98}, "sites": [["Pb", "2a", 0, 0, 0], ["Pu", "2c", 0, 0, 0.5], ["V", "4i", 0.3692, 0, 0.2605], ["O", "4i", 0.243, 0, 0.43], ["O", "4i", 0.2823, 0, 0.0698], ["O", "8j", 0.022, 0.2493, 0.7221]], "relaxed_in": "r²SCAN", "before_relaxation": {"source": "a calculated one from the Alexandria database", "space_group": "C2/m", "cell": {"a": 9.12, "b": 5.965, "c": 7.578, "beta": 90.29}, "sites": [["Pb", "2a", 0, 0, 0], ["Pu", "2c", 0, 0, 0.5], ["V", "4i", 0.3594, 0, 0.2666], ["O", "4i", 0.2343, 0, 0.4379], ["O", "4i", 0.272, 0, 0.0711], ["O", "8j", 0.0322, 0.2496, 0.7166]]}}, "notes_on_the_results": {"notes": ["Another state ties with parallel spins, which are shown by convention.", "The formation energy is relative to fcc Pb, distorted δ-Pu (not its usual form, antiferromagnetic in r²SCAN, unlike the real metal), bcc V and O₂ molecules.", "Another structure of this formula, one built by analogy with a form of PbThV₂O₈, in space group I-4m2, lies 13 meV per atom below the crystal. That structure has a formation energy of −2.610 eV per atom and 14.5 Å³ per atom, and is listed with 12 atoms in its primitive cell. On its own mesh of k-points, that structure's gap is 0.9 eV in r²SCAN (a full calculation may find another magnetic order, and a gap that differs by about 1 eV).", "The V₂O₅ in the mixture lies 12 meV per atom below a measured form, which is in space group Pmmn (COD 2020756).", "The magnetic order is undecided, since the lowest states are too close to rank with confidence.", "The band gap is indirect, from the zone-boundary point k = (0.5, 0.5, 0.5) to Γ. Both edges of the gap belong to the majority spin. The least direct gap within one spin lies at the zone-boundary point k = (0.5, 0.5, 0.5). r²SCAN puts the filled 5f levels of plutonium too high and the empty ones too low, so the real gap may be much wider than r²SCAN's, as it was by 1.5 to 2 eV in our tests of three dioxides. Here k is in the reciprocal axes of the conventional cell."]}, "run_times": {"relaxation_and_ground_state": ["The learned potential PET-OMat, first guess at the structure, which DFT may not use (12 atoms): 8 s on 4 vCPUs (AMD EPYC).", "r²SCAN single point, 6 runs (spin-polarised): from 17 s (12 atoms, 32 k-points, light settings) to 40 s (24 atoms, 16 k-points, light settings) on 4 vCPUs, summing to 2.8 min.", "r²SCAN single point, 5 runs (spin-polarised): from 19 s (24 atoms, 16 k-points, light settings) to 94 s (24 atoms, 128 k-points) on 16 vCPUs, summing to 3.6 min.", "r²SCAN relaxation (12 atoms, 48 k-points, spin-polarised, 8 steps): 85 s on 16 vCPUs (Intel Xeon).", "r²SCAN single point with band energies, 2 runs (12 atoms, 256 k-points, spin-polarised): 57 s (bands at 97 k-points) and 66 s (bands at 104 k-points) on 16 vCPUs (AMD EPYC).", "r²SCAN single point with band energies (12 atoms, 36 k-points, bands at 14 k-points, spin-polarised): 50 s on 4 vCPUs (Intel Xeon).", "r²SCAN+SOC single point with band energies (12 atoms, 36 k-points, bands at 14 k-points): 55 s on 16 vCPUs (Intel Xeon).", "Together these used 2.4 vCPU-hours."]}}